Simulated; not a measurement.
{"formula": "HfVBr6", "space_group": "P-31m", "property": "phonon spectrum", "method": {"name": "harmonic phonons by finite displacements in r²SCAN+U+rVV10", "program": "The DFT code for the forces and phonopy 4.13 for the interpolation, with our own scripts for the force constants and sums", "known_error": "In our tests of r²SCAN on magnetic insulators, mostly with a U, the highest optical frequency at Γ, without any longitudinal shift, was typically 1% from the measured one and at worst 35% (17 crystals), and the entropy, which lacks the spins' part, up to 22% too low (4)."}, "notes": ["The force constants are from frozen waves at 4 distinct wavevectors, on a superlattice that is at least 12 Å across.", "The LO–TO splitting is from Born charges and ε∞ found by perturbation theory with PBEsol+U, on the crystal as relaxed in PBEsol+U, with a U of 2.4 eV on V, so the longitudinal modes and the highest frequency are less sure than the rest.", "The optical frequencies at Γ are without the shift of the longitudinal modes.", "The sums over the modes are given whether or not the crystal survives to each temperature, and leave out anharmonicity, thermal expansion and the spins' part.", "An instability between the calculated wavevectors could be missed, as could a weak one to a uniform strain.", "The Debye temperature is that of a Debye spectrum with the same mean frequency, and can lie far from the usual one, which rests on the sound waves.", "The dispersion's lines are in the reciprocal axes of the conventional cell, and run from Γ up to the wave that doubles the primitive cell. A point with * is interpolated, which is least sure for the lowest branches, and can make a real mode imaginary. At ζ = 0 the longitudinal modes have their shift for that direction.", "The values leave out spin–orbit coupling.", "The remaining notes are on the crystal's structure and ground state.", "In our tests on five chlorides and bromides, the gap in r²SCAN with a U was up to 1.5 eV too narrow.", "r²SCAN+U+rVV10 can choose the wrong magnetic order, or give one to a crystal that really has none."], "caution": "Some of these results are doubtful; see the notes after them.", "structure": {"cell": {"a": 6.594, "c": 6.38}, "sites": [["Hf", "1a", 0, 0, 0], ["V", "1b", 0, 0, 0.5], ["Br", "6k", 0.3157, 0, 0.2478]], "relaxed_in": "r²SCAN+U+rVV10 (U = 1 eV on V)", "starting_structure": "a calculated one, made by putting other elements into a structure from the Materials Project or the Crystallography Open Database and relaxing it with the learned potential PET-OMat"}, "values": {"has_imaginary_modes": false, "highest_frequency_cm-1": 261, "optical_frequencies_at_gamma_cm-1": [50, 72, 74, 74, 82, 82, 94, 94, 116, 116, 116, 147, 170, 170, 177, 177, 185, 207, 247, 247, 257], "highest_longitudinal_frequency_at_gamma_cm-1": 258, "frequencies_at_zone_boundary_cm-1": {"M": [15, 29, 33, 41, 61, 77, 80, 88, 89, 91, 96, 113, 113, 115, 146, 171, 176, 176, 176, 183, 206, 251, 254, 261], "A": [31, 31, 37, 37, 60, 65, 77, 89, 89, 102, 107, 107, 119, 119, 155, 155, 155, 196, 196, 196, 234, 240, 240, 246], "L": [39, 43, 45, 47, 49, 55, 75, 89, 93, 100, 104, 109, 120, 122, 151, 156, 157, 196, 198, 204, 216, 239, 241, 242]}, "dispersion_cm-1": {"(ζ, 0, 0)": {"ζ = 0": [0, 0, 0, 50, 72, 74, 77, 82, 82, 94, 95, 116, 116, 116, 147, 170, 176, 177, 177, 185, 207, 247, 257, 258], "ζ = 1/8*": [6, 10, 16, 48, 70, 75, 77, 83, 83, 95, 95, 115, 116, 116, 147, 170, 175, 177, 177, 184, 207, 248, 257, 259], "ζ = 1/4*": [11, 19, 29, 42, 66, 76, 78, 85, 86, 94, 96, 114, 115, 116, 147, 171, 175, 177, 177, 184, 206, 249, 255, 260], "ζ = 3/8*": [14, 26, 36, 38, 63, 76, 79, 87, 88, 92, 96, 113, 114, 115, 146, 171, 176, 176, 177, 183, 206, 250, 254, 261], "ζ = 1/2": [15, 29, 33, 41, 61, 77, 80, 88, 89, 91, 96, 113, 113, 115, 146, 171, 176, 176, 176, 183, 206, 251, 254, 261]}, "(ζ, ζ, 0)": {"ζ = 0": [0, 0, 0, 50, 72, 74, 77, 82, 82, 94, 95, 116, 116, 116, 147, 170, 176, 177, 177, 185, 207, 247, 257, 258], "ζ = 1/6*": [12, 22, 32, 40, 65, 76, 79, 86, 86, 93, 96, 114, 114, 115, 146, 171, 175, 176, 177, 184, 206, 250, 255, 260], "ζ = 1/4*": [16, 30, 35, 39, 61, 77, 79, 88, 88, 93, 96, 113, 114, 115, 146, 172, 174, 176, 177, 183, 206, 253, 253, 259], "ζ = 1/3*": [17, 30, 38, 38, 60, 79, 79, 88, 88, 95, 95, 113, 114, 114, 146, 173, 173, 177, 177, 183, 205, 253, 257, 257], "ζ = 1/2": [15, 29, 33, 41, 61, 77, 80, 88, 89, 91, 96, 113, 113, 115, 146, 171, 176, 176, 176, 183, 206, 251, 254, 261]}, "(0, 0, ζ)": {"ζ = 0": [0, 0, 0, 50, 72, 74, 74, 82, 82, 94, 94, 116, 116, 132, 147, 170, 170, 177, 177, 207, 219, 247, 247, 258], "ζ = 1/8*": [7, 7, 24, 51, 68, 68, 71, 85, 85, 96, 96, 116, 116, 129, 149, 166, 166, 182, 182, 205, 221, 246, 246, 257], "ζ = 1/4*": [14, 14, 46, 54, 57, 57, 70, 88, 88, 101, 101, 117, 117, 121, 151, 161, 161, 188, 188, 201, 226, 244, 244, 253], "ζ = 3/8*": [23, 23, 46, 46, 57, 66, 67, 89, 89, 106, 106, 110, 118, 118, 154, 157, 157, 194, 194, 197, 231, 241, 241, 249], "ζ = 1/2": [31, 31, 37, 37, 60, 65, 77, 89, 89, 102, 107, 107, 119, 119, 155, 155, 155, 196, 196, 196, 234, 240, 240, 246]}}, "density_of_states": {"bin_width_cm-1": 20, "percent_of_modes": [1, 9, 10, 9, 12, 15, 2, 8, 6, 10, 5, 1, 12, 0]}, "mean_frequency_cm-1": 128, "mean_frequency_by_element_cm-1": {"Hf": 117, "V": 200, "Br": 118}, "debye_temperature_of_the_mean_frequency_K": 245, "widest_gap_cm-1": 13, "branch_groups": [{"branches": 14, "range_cm-1": [0, 132], "kinetic_energy_percent": {"Br": 83, "Hf": 13}}, {"branches": 10, "range_cm-1": [145, 261], "kinetic_energy_percent": {"Br": 64, "V": 24, "Hf": 12}}], "zero_point_energy_meV_per_atom": 23.8, "vibrational_free_energy_meV_per_atom": {"50 K": 22, "100 K": 15, "200 K": -12, "298 K": -50, "600 K": -212, "1000 K": -486}, "vibrational_entropy_J_per_K_mol_atoms": {"50 K": 7.9, "100 K": 18.2, "200 K": 32.8, "298 K": 42.2, "600 K": 59.2, "1000 K": 71.9}, "isochoric_heat_capacity_J_per_K_mol_atoms": {"50 K": 11.1, "100 K": 18.5, "200 K": 22.9, "298 K": 24.0, "600 K": 24.7, "1000 K": 24.9}, "isochoric_specific_heat_at_298_K_J_per_g_K": 0.27, "mean_on_site_force_constant_N_per_m": {"Hf": 201, "V": 135, "Br": 83}, "rms_displacement_along_one_axis_at_298_K_Å": {"Hf": 0.132, "V": 0.135, "Br": 0.156}, "rms_displacement_along_one_axis_at_0_K_Å": {"Hf": 0.038, "V": 0.049, "Br": 0.051}, "rms_displacement_by_axis_at_298_K_Å": {"Hf": {"c": 0.122, "perpendicular to c": 0.136}, "V": {"c": 0.126, "perpendicular to c": 0.14}, "Br": {"c": 0.149, "perpendicular to c": 0.159}}}, "ground_state": {"method": "r²SCAN+U+rVV10", "program": "dft", "energy_above_hull_meV_per_atom": 14, "magnetic_order": "antiferromagnetic"}, "notes_on_the_results": {"notes": ["The zone's boundary is listed only where a wave doubles the cell. The softest mode there has 67% of its kinetic energy on Br and 26% on Hf, and moves the atoms mostly along c.", "The displacements are rough, since they rest on long waves that slide layers, chains or molecules past one another.", "The forces are those of its calculated antiferromagnetic order at 0 K."]}, "run_times": {"this_property": ["r²SCAN+U+rVV10 single point, 28 runs (spin-polarised): from 30 s (16 atoms, 96 k-points) to 4.2 min (32 atoms, 48 k-points) on 16 vCPUs, summing to 47 min.", "PBEsol+U single point (16 atoms, 32 k-points, spin-polarised): 24 s on 4 vCPUs (Intel Xeon).", "PBEsol+U relaxation, 2 runs (16 atoms, spin-polarised): 11 s (75 k-points, 2 steps) and 14 s (32 k-points, 7 steps) on 16 vCPUs (Intel Xeon).", "PBEsol+U single point with band energies, 2 runs (16 atoms, 75 k-points, spin-polarised): 14 s (bands at 18 k-points) and 17 s (bands at 26 k-points) on 16 vCPUs (Intel Xeon).", "PBEsol+U DFPT permittivity and Born charges with their ground state (16 atoms, 48 k-points, further k-points of its own for the field's response, spin-polarised): 2.9 min on 16 vCPUs (Intel Xeon).", "phonopy, phonon spectrum and thermal properties from given force constants (8 atoms): 3 s on 4 vCPUs (AMD EPYC).", "phonopy, phonon density of states from given force constants (8 atoms): 3 s on 4 vCPUs (Intel Xeon).", "phonopy, phonon dispersion from given force constants (8 atoms): 2 s on 4 vCPUs (AMD EPYC).", "Together these used 14 vCPU-hours."]}}